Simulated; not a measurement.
{"formula": "GaZr2(PO4)3", "space_group": "R-3c", "property": "elastic stiffness", "method": {"name": "r²SCAN, from the stresses under strains of about 1% with the atoms relaxed, at 0 K", "program": "dft", "known_error": "In our tests of r²SCAN on semiconductors and insulators without moments, the bulk modulus was typically 6% from the measured one (167 crystals), and the shear modulus 4%, mostly too high (57)."}, "notes": ["The constants are the independent ones, in Voigt's notation, with x along a and y in the plane of a and b.", "The first three moduli are a polycrystal's, as Hill's means of Reuss's and Voigt's bounds, and they give the sound speeds and the Debye temperature. The hydrostatic bulk modulus is a single crystal's, in the limit of zero pressure. The minimum conductivity is Cahill's estimate of what vibrations alone would carry in the same solid fully disordered, at high temperature, and isn't the crystal's.", "An elastically stable crystal can still have unstable vibrations.", "The remaining notes are on the crystal's structure and ground state.", "The gap in r²SCAN is typically 20 to 30% too narrow, by our tests."], "structure": {"cell": {"a": 8.8, "c": 23.79}, "sites": [["Ga", "6b", 0, 0, 0], ["Zr", "12c", 0, 0, 0.1486], ["P", "18e", 0.2879, 0, 0.25], ["O", "36f", 0.0255, 0.1977, 0.906], ["O", "36f", 0.0357, 0.2077, 0.1981]], "relaxed_in": "r²SCAN", "starting_structure": "a calculated one from the Materials Project"}, "values": {"bulk_modulus_GPa": 120, "shear_modulus_GPa": 48.6, "young_modulus_GPa": 128, "poisson_ratio": 0.32, "elastically_stable": true, "elastic_constants_GPa": {"C11": 185, "C12": 94.5, "C13": 92.1, "C33": 158, "C44": 62.3, "C14": -12.5}, "density_g_per_cm3": 3.35, "hydrostatic_bulk_modulus_GPa": 120, "bulk_modulus_bounds_GPa": [120, 121], "shear_modulus_bounds_GPa": [46.5, 50.6], "universal_anisotropy_index": 0.44, "bulk_over_shear_modulus": 2.48, "young_moduli_along_x_y_z_GPa": [114, 114, 97.7], "linear_compressibilities_along_x_y_z_per_TPa": [2.43, 2.43, 3.49], "longitudinal_sound_speed_km_per_s": 7.43, "transverse_sound_speed_km_per_s": 3.8, "mean_sound_speed_km_per_s": 4.26, "debye_temperature_K": 517, "minimum_lattice_thermal_conductivity_W_per_m_K": 1.4}, "ground_state": {"method": "r²SCAN", "program": "dft", "energy_above_hull_meV_per_atom": 44, "magnetic_order": "none"}, "run_times": {"this_property": ["r²SCAN relaxation in a fixed cell for the elastic constants, 5 runs (36 atoms, 50 k-points): from 10 s (1 step) to 42 s (6 steps) on 16 vCPUs (AMD EPYC), summing to 2.7 min."]}}